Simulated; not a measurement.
{"formula": "LaCuFeO4(O2)", "space_group": "P1", "property": "a calculation that gave no result", "of": {"calculation": "the phonons' Boltzmann equation", "settings": {"functional": "r2SCAN+U", "temperature": 300, "grain": 100}}, "method": {"name": "the phonons' Boltzmann equation, for the crystal as relaxed in r²SCAN+U (U = 2.5 eV on Fe)", "program": "dft"}, "notes": ["The remaining notes are on the crystal's structure and ground state.", "r²SCAN binds monovalent Cu in oxides too weakly against divalent Cu and the metal, by about 0.1 eV for each Cu atom in our test against measurement. So it makes Cu₂O unstable against CuO and Cu, though the real one is stable.", "In our tests on oxides, the gap in r²SCAN with a U missed measured ones by 0.5 eV on average, and was about as often too wide as too narrow.", "r²SCAN+U can choose the wrong magnetic order, or give one to a crystal that really has none."], "structure": {"cell": {"a": 4.101, "b": 5.106, "c": 6.505, "alpha": 77.55, "beta": 76.06, "gamma": 72.42}, "sites": [["La", "1a", 0, 0, 0], ["Cu", "1a", 0.253, 0.1519, 0.4839], ["Fe", "1a", 0.7634, 0.7306, 0.6416], ["O", "1a", 0.2009, 0.428, 0.1009], ["O", "1a", 0.2183, 0.817, 0.6407], ["O", "1a", 0.2542, 0.4716, 0.2793], ["O", "1a", 0.5972, 0.8385, 0.9168], ["O", "1a", 0.6989, 0.9769, 0.3704], ["O", "1a", 0.9053, 0.3426, 0.6747]], "relaxed_in": "r²SCAN+U (U = 2.5 eV on Fe)", "starting_structure": "a calculated one from the Alexandria database"}, "ground_state": {"method": "r²SCAN+U", "program": "dft", "energy_above_hull_meV_per_atom": 159, "magnetic_order": "antiferromagnetic"}, "notes_on_the_results": {"notes": ["The conductivity isn't settled, since in 19 of the 71 pairs of displaced supercells the electrons settled with other magnetic moments than the crystal's at rest."]}, "run_times": {"this_calculation": ["Drawing of randomly displaced supercells: 3 s on 4 vCPUs (AMD EPYC).", "r²SCAN+U single point, 146 runs (spin-polarised): from 17 s (54 atoms, 2×2×2 k-mesh) to 3.0 min (90 atoms, 2×2×2 k-mesh) on 16 vCPUs, summing to 2.0 h.", "Together these used 32 vCPU-hours."]}}